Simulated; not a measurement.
{"formula": "La4Al6O15", "space_group": "C2/c", "property": "effective masses", "method": {"name": "r²SCAN without spin–orbit coupling or phonons, as the bare bands' conductivity masses, averaged over each edge's carriers at 300 K", "program": "The DFT code and BoltzTraP2 26.3.1", "known_error": "We have no test on bands as narrow as its holes', whose masses depend strongly on the functional, and whose real carriers often hop as small polarons, while in our tests the electrons' masses of 12 semiconductors were 8% off HSE06's."}, "notes": ["A carrier's mass is the harmonic mean over directions.", "The distance to the next band is the least at one k-point, among the states within 0.1 eV of the edge.", "Values are capped at 50 mₑ. A heavier mass is only rough, and the interpolation's noise can make it far too light.", "Coordinates of k are in the reciprocal axes of the conventional cell.", "The remaining notes are on the crystal's structure and ground state.", "The gap in r²SCAN is typically 20 to 30% too narrow, by our tests."], "caution": "Some of these results are doubtful; see the notes after them.", "values": {"electron_mass_mₑ": 0.63, "electron_masses_by_direction_mₑ": {"normal to the bc plane": 0.57, "along b": 0.6, "along c": 0.74}, "electron_density_of_states_mass_mₑ": 0.6, "effective_density_of_conduction_states_at_300_K_per_cm3": 1.2e+19, "conduction_bottom_at": "Γ", "distance_to_the_next_conduction_band_eV": 0.05, "hole_mass_mₑ": 13, "hole_masses_by_direction_mₑ": {"at 7° from [10−1]": 7.5, "at 20° from [101]": 13, "along b": "over 50"}, "hole_density_of_states_mass_mₑ": 14, "effective_density_of_valence_states_at_300_K_per_cm3": 1.4e+21, "valence_top_at": "zone-boundary point k = (0.5, 0.5, −0.5)", "distance_to_the_next_valence_band_eV": 0.0}, "structure": {"cell": {"a": 12.887, "b": 4.997, "c": 21.026, "beta": 93.5}, "sites": [["La", "8f", 0.1361, 0.2055, 0.3004], ["La", "8f", 0.145, 0.2229, 0.1024], ["Al", "8f", 0.0789, 0.2605, 0.6948], ["Al", "8f", 0.0842, 0.2904, 0.9143], ["Al", "8f", 0.1626, 0.1845, 0.4748], ["O", "4e", 0, 0.8867, 0.25], ["O", "8f", 0.0313, 0.1569, 0.6192], ["O", "8f", 0.0726, 0.3926, 0.1977], ["O", "8f", 0.0792, 0.3591, 0.4206], ["O", "8f", 0.1182, 0.1405, 0.988], ["O", "8f", 0.1791, 0.203, 0.8614], ["O", "8f", 0.1989, 0.1042, 0.7071], ["O", "8f", 0.2065, 0.3126, 0.551]], "relaxed_in": "r²SCAN", "starting_structure": "a calculated one from the Alexandria database"}, "ground_state": {"method": "r²SCAN", "program": "dft", "energy_above_hull_meV_per_atom": 113, "magnetic_order": "none"}, "notes_on_the_results": {"notes": ["Holes, whose edge lies at the zone-boundary point k = (0.5, 0.5, −0.5): 7.55 mₑ at 7° from [10−1], 12.6 at 20° from [101] and 71 along b, with a harmonic mean of 13.3. Their density-of-states mass, with all bands and valleys, is 14.4 mₑ. At the edge's own wavevector, the next band lies 0.08 eV lower. Among the states within 0.1 eV of the edge, that vertical distance falls to zero.", "A check of the slopes at some points suggests that the interpolation makes the holes about 8% too heavy."]}, "run_times": {"this_property": ["r²SCAN single point with band energies, 6 runs (50 atoms, 15 k-points): from 27 s (bands at 28 k-points) to 2.4 min (bands at 320 k-points) on 16 vCPUs (AMD EPYC), summing to 8.5 min.", "BoltzTraP2, band interpolation and Boltzmann transport (50 atoms, 22 bands, 430 irreducible k-points): 13 s on 4 vCPUs (AMD EPYC).", "Together these used 2.3 vCPU-hours."]}}